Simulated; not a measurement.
{"formula": "Sc2Rh5ZnB2", "space_group": "P4/mbm", "property": "surface energy and work function", "of": {"face": "(1 0 0)", "terminations": ["Sc, with Rh at 0.38 Å beneath it as cut", "B, with Rh at 0.52 Å beneath it as cut"]}, "method": {"name": "r²SCAN on a slab", "program": "dft", "known_error": "In our r²SCAN tests, work functions were 0.2 eV too low on average and up to 0.7 (37 faces of 16 crystals), and five elements' mean surface energies within 21% of measurement; compounds' are untested."}, "notes": ["The surface stress is rough: in our test on one face of a metal, it went from 0.8 to 1.9 N/m with the mesh and the thickness.", "The cut breaks 21.3 Sc–Rh (2.76 to 2.92 Å), 14.2 Rh–Rh (2.71 to 2.99 Å), 10.6 Sc–B (2.60 to 2.83 Å), 7.1 Rh–B (2.17 Å) and 7.1 Rh–Zn (2.60 Å) bonds per nm², for the two new faces together.", "The slab's two sides differ, so its energy and stress are their means, and any pair of numbers is in the order of the terminations.", "The slab is bare and stoichiometric. A learned potential (PET-OMat) chose its cut and starting positions, from which r²SCAN relaxed it, with its middle held. A reconstruction may have been missed, and no other thickness was tried."], "values": {"mean_surface_energy_J_per_m2": 2.32, "work_function_eV": [4.21, 4.85], "mean_tensile_surface_stress_averaged_over_directions_N_per_m": 1.3, "outer_atoms_move_out_from_slab_middle_A": [{"Sc": -0.32}, {"B": -0.42}]}, "structure": {"cell": {"a": 9.277, "c": 3.038}, "sites": [["Sc", "4g", 0.1754, 0.6754, 0], ["Rh", "2c", 0, 0.5, 0.5], ["Rh", "8j", 0.0705, 0.2169, 0.5], ["Zn", "2a", 0, 0, 0], ["B", "4g", 0.374, 0.874, 0]], "relaxed_in": "r²SCAN", "starting_structure": "a calculated one from the Materials Cloud three-dimensional crystals database, as copied in the data set Massive Atomic Diversity", "slab": {"atoms": 40, "thickness_A": 18.6, "surface_cell": {"a": 3.04, "b": 9.28, "gamma": 90.0}}}, "ground_state": {"method": "r²SCAN", "program": "dft", "energy_above_hull_meV_per_atom": 0, "magnetic_order": "none"}, "notes_on_the_results": {"notes": ["Another cut of this face gives 2.27 J/m², as the mean of its two sides."]}, "run_times": {"this_property": ["The learned potential PET-OMat, first guess at the structure, which DFT may not use (20 atoms): 8 s on 4 vCPUs (Intel Xeon).", "The learned potential PET-OMat, screening and relaxations of candidate slabs, 3 runs (at most 112 atoms): from 55 s (1 face) to 2.2 min (9 faces) on 16 vCPUs, summing to 4.1 min.", "r²SCAN relaxation in a fixed cell, 2 runs (40 atoms, 36 k-points, cell with vacuum, 4 steps): 3.4 to 5.8 min each on 4 vCPUs (Intel Xeon).", "r²SCAN relaxation in a fixed cell, 4 runs (cell with vacuum): from 59 s (40 atoms, 48 k-points, 4 steps) to 6.7 min (60 atoms, 24 k-points, 5 steps) on 16 vCPUs (Intel Xeon), summing to 11 min.", "r²SCAN single point (40 atoms, 90 k-points, cell with vacuum): 5 s on one H100 GPU.", "r²SCAN single point, 4 runs: from 82 s (20 atoms, 864 k-points) to 4.8 min (40 atoms, 90 k-points, cell with vacuum) on 4 vCPUs, summing to 12 min.", "r²SCAN single point, 4 runs (cell with vacuum): from 1.8 min (40 atoms, 108 k-points) to 2.8 min (60 atoms, 54 k-points) on 16 vCPUs, summing to 8.7 min.", "Together these used 7.7 vCPU-hours and 5 s of an H100.", "These runs were for 6 cuts of its faces together."]}}